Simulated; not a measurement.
{"formula": "Ti6CoSe2", "space_group": "P-62m", "property": "plasma frequency and Fermi velocity", "method": {"name": "r²SCAN", "program": "The DFT code and BoltzTraP2 26.3.1", "known_error": "In our tests on 28 metals, its plasma frequencies missed the measured ones by 13% in the median and were mostly too high, most of all in the magnets Fe and FeSn, at 1.7 and 2.6 times the measured."}, "notes": ["BoltzTraP2 interpolated the bands from 154 irreducible k-points. The sums over the Fermi surface are at 300 K, without spin–orbit coupling. The plasma frequency is Drude's, unscreened. All electrons are taken to have one mean free path λ, which isn't calculated. Correlations that make electrons heavier are left out."], "values": {"plasma_frequency_eV": 2.9, "rms_fermi_velocity_1e5_m_per_s": 2.88, "resistivity_times_mean_free_path_1e-16_ohm_m2": 17.3, "lowest_plasma_frequency_eV": 1.55, "highest_plasma_frequency_eV": 4.52, "resistivity_times_mean_free_path_along_best_axis_1e-16_ohm_m2": 7.19, "resistivity_times_mean_free_path_along_worst_axis_1e-16_ohm_m2": 58.9}, "structure": {"cell": {"a": 6.917, "c": 3.346}, "sites": [["Ti", "3f", 0.4124, 0, 0], ["Ti", "3g", 0.7536, 0, 0.5], ["Co", "1a", 0, 0, 0], ["Se", "2d", "1/3", "2/3", 0.5]], "relaxed_in": "r²SCAN", "starting_structure": "a calculated one from the Open Quantum Materials Database"}, "ground_state": {"method": "r²SCAN", "program": "dft", "energy_above_hull_meV_per_atom": 8, "magnetic_order": "none"}, "notes_on_the_results": {"notes": ["The plasma frequency is 1.55 eV in the ab plane and 4.52 along c, with a root mean square of 2.90. On their own k-mesh, these sums have 0.60 states per eV and atom at the Fermi level.", "The resistivity times λ is 58.9 × 10⁻¹⁶ Ω m² in the ab plane and 7.19 along c, with a harmonic mean of 17.3."]}, "run_times": {"this_property": ["r²SCAN single point with band energies (9 atoms, 432 k-points, bands at 64 k-points): 23 s on 4 vCPUs (AMD EPYC).", "r²SCAN single point with band energies, 2 runs (9 atoms, 432 k-points): 12 s (bands at 154 k-points) and 24 s (bands at 320 k-points) on 16 vCPUs (AMD EPYC).", "BoltzTraP2, band interpolation and Boltzmann transport, 2 runs (9 atoms, 9 bands): 5 s (154 irreducible k-points) and 6 s (64 irreducible k-points) on 4 vCPUs (AMD EPYC).", "Together these used 12 vCPU-minutes."]}}